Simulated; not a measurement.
{"material": "amorphous Hf₆₇Ta₂₆Y₇ oxide", "family": "amorphous high-κ oxides", "design": {"base": "Hf", "second": "Ta", "second_percent": 26, "third": "Y", "third_percent": 7, "fourth": null, "fourth_percent": 0, "nitrogen": 0}, "nominal_atomic_percent": {"Hf": 21.65, "O": 67.69, "Ta": 8.4, "Y": 2.26}, "method": "One cell of this glass, which learned potentials quenched from the melt and DFT then relaxed. One cell's values scatter about the glass's. Springs kept the hot anions from pairing. So fast a quench leaves more disorder than a real glass has, and the composition may really crystallise or unmix. VASP then calculated the cells in r²SCAN+rVV10 at one k-point, without spin. A cell counts as relaxed if no force is over 0.15 eV/Å. A learned potential proposes how the ions follow a strain or a field, and directions in which it slides are pinned. That can leave one cell's modulus a fifth too high. The moduli are Voigt's averages, an upper bound. Neighbours are counted within 1.32 times the cation's usual distance to its three nearest anions, and their means are over the cations. The mean bond length averages each kind of bond's median. The formation energy is from the elements' crystals and molecules, whose runs had their own cutoff and k-meshes, with no correction. The electrons' responses are plain r²SCAN's. The spectrum is of independent electrons on a finer mesh, with the empty bands raised by HSE06's shift. Tauc's line is fitted where α is 30,000 to 200,000 per cm, and no gap is given where it ends well below the cells' lowest transitions. The index is at 633 nm, from ε∞ in a finite field, with that spectrum's dispersion.", "check_against_measurements": {"summary": "Against measurements on dense films and bulk glasses of oxides and oxynitrides, this method's mean error, and its root-mean-square error in a change, were: density 1% low and 5% (45 cases); Young's modulus 18% low and 21% (29 cases); index 1% high and 3% (34 cases); dielectric constant κ 3% low and 37% (76 cases); Tauc gap 13% low and 23% (31 cases, and 1 with no value). Over amorphous materials of all sorts, they were 1% high and 2% for 50 bond lengths, and 1% high and 13% for 53 coordination numbers. No formation energy or thermal conductivity was compared.", "properties": {"density": {"bar": "met", "least_change_taken_as_resolved": "12%"}, "Young's modulus": {"bar": "missed, with an error in a change of 21% (23% among films), against a bar of 11% and 64% for predicting no change", "least_change_taken_as_resolved": "26%"}, "refractive index": {"bar": "missed, with an error in a change of 4.1% among films, against a bar of 3.5% and 19% for predicting no change", "least_change_taken_as_resolved": "7%"}, "dielectric constant κ": {"bar": "missed, with an error in a change of 37% (45% among films), against a bar of 15% and 90% for predicting no change", "least_change_taken_as_resolved": "57%"}, "Tauc gap": {"bar": "missed, with an error in a change of 23%, against a bar of 9% and 39% for predicting no change", "least_change_taken_as_resolved": "26%"}, "mean bond length": {"bar": "missed, with an error in a change of 2.7% among films, against a bar of 2% and 22% for predicting no change", "least_change_taken_as_resolved": "4%"}, "mean coordination number": {"bar": "missed, with an error in a change of 13% (15% among films), against a bar of 10% and 69% for predicting no change", "least_change_taken_as_resolved": "17%"}}}, "atoms_in_the_cell": {"Hf": 21, "O": 65, "Ta": 8, "Y": 2}, "density_g_per_cm3": 8.601, "youngs_modulus_gpa": 119.781, "mean_coordination": 6.484, "mean_bond_length_angstrom": 2.092, "formation_energy_ev_per_atom": -3.514, "static_dielectric_constant": 18.438, "refractive_index": 2.072, "tauc_gap_ev": 4.904, "bulk_modulus_gpa": 118.553, "shear_modulus_gpa": 44.976, "electronic_dielectric_constant": 4.154, "hse06_gap_between_levels_at_gamma_ev": 4.744, "failures": [], "structure_from_the_learned_potential": {"cubic_cell_side_angstrom": 10.797, "positions_angstrom": {"Hf": [[1.6, 1.213, 0.739], [10.4, 2.008, 9.115], [9.171, 3.424, 0.683], [4.574, 0.205, 3.513], [7.264, 1.415, 9.525], [1.315, 9.457, 3.422], [6.405, 5.338, 5.563], [6.842, 2.633, 2.537], [8.998, 10.301, 7.409], [7.352, 6.758, 1.598], [9.372, 7.69, 5.109], [7.489, 2.102, 5.859], [5.269, 3.988, 8.385], [1.062, 7.574, 7.4], [1.878, 5.677, 4.953], [1.824, 8.62, 0.115], [1.234, 5.778, 1.946], [9.023, 4.705, 3.577], [4.048, 7.282, 2.974], [10.446, 6.258, 10.195], [1.816, 4.225, 9.218]], "O": [[10.214, 8.712, 6.743], [0.262, 5.146, 3.69], [3.931, 1.894, 4.377], [9.079, 0.754, 5.798], [0.123, 6.412, 5.891], [6.627, 6.819, 7.068], [5.96, 0.389, 2.066], [7.634, 4.649, 1.696], [8.375, 6.658, 10.659], [1.194, 0.316, 4.341], [5.369, 7.113, 4.754], [2.122, 3.546, 4.807], [0.802, 5.715, 8.299], [2.423, 1.472, 6.668], [5.223, 8.866, 7.651], [4.491, 4.614, 5.596], [0.448, 7.475, 1.109], [5.751, 8.292, 2.367], [8.579, 2.959, 9.3], [1.733, 2.149, 9.611], [2.603, 6.767, 6.405], [9.107, 0.402, 9.252], [1.681, 10.508, 9.968], [0.592, 7.989, 9.422], [0.17, 0.514, 7.648], [4.13, 9.659, 0.413], [2.158, 9.359, 7.369], [0.279, 3.13, 7.514], [5.642, 2.57, 9.513], [3.087, 5.213, 3.083], [9.028, 2.861, 2.688], [1.588, 5.543, 10.747], [10.499, 1.804, 0.458], [10.55, 4.092, 9.911], [10.375, 8.663, 3.817], [9.262, 3.309, 5.382], [10.138, 5.137, 1.363], [5.31, 2.346, 6.695], [3.461, 9.288, 3.293], [1.988, 7.277, 3.622], [5.959, 5.727, 9.334], [7.897, 8.851, 8.471], [6.282, 10.432, 10.027], [3.124, 1.234, 2.151], [7.542, 2.058, 0.707], [5.966, 7.929, 10.351], [3.459, 7.844, 9.523], [3.261, 3.801, 7.756], [1.253, 10.081, 1.53], [3.103, 7.23, 1.159], [8.422, 6.748, 3.22], [7.018, 4.096, 7.078], [8.481, 5.809, 5.435], [7.287, 0.865, 7.506], [4.921, 3.279, 2.265], [3.937, 0.289, 8.681], [5.21, 9.993, 5.134], [9.089, 6.367, 8.423], [6.608, 1.467, 4.207], [5.3, 6.078, 1.441], [7.778, 8.921, 5.704], [3.803, 4.787, 9.924], [7.01, 4.044, 4.166], [1.821, 3.305, 1.632], [7.906, 8.904, 1.226]], "Ta": [[3.67, 2.878, 6.076], [4.469, 6.436, 10.557], [5.964, 8.529, 5.964], [4.663, 9.532, 9.366], [6.254, 9.601, 1.058], [2.077, 0.221, 8.084], [3.199, 3.141, 2.923], [7.428, 7.149, 8.882]], "Y": [[9.624, 4.729, 7.105], [0.236, 1.799, 5.595]]}}, "structure_relaxed_by_dft": {"cubic_cell_side_angstrom": 10.738, "positions_angstrom": {"Hf": [[1.591, 1.205, 0.741], [10.335, 1.984, 9.061], [9.121, 3.415, 0.667], [4.571, 0.212, 3.472], [7.211, 1.417, 9.433], [1.32, 9.391, 3.408], [6.367, 5.306, 5.525], [6.813, 2.583, 2.501], [8.939, 10.248, 7.345], [7.314, 6.705, 1.606], [9.324, 7.635, 5.098], [7.424, 2.105, 5.8], [5.23, 3.981, 8.34], [1.06, 7.534, 7.374], [1.889, 5.646, 4.954], [1.826, 8.587, 0.133], [1.223, 5.744, 1.958], [8.991, 4.658, 3.58], [4.043, 7.244, 2.964], [10.397, 6.247, 10.152], [1.802, 4.197, 9.175]], "O": [[10.159, 8.675, 6.717], [0.267, 5.101, 3.698], [3.92, 1.885, 4.343], [9.019, 0.771, 5.748], [0.14, 6.377, 5.871], [6.582, 6.772, 7.029], [5.948, 0.413, 2.009], [7.579, 4.615, 1.709], [8.326, 6.594, 10.602], [1.216, 0.314, 4.32], [5.362, 7.067, 4.7], [2.112, 3.506, 4.763], [0.797, 5.683, 8.269], [2.395, 1.47, 6.614], [5.168, 8.802, 7.619], [4.442, 4.611, 5.56], [0.446, 7.444, 1.124], [5.744, 8.265, 2.35], [8.529, 2.961, 9.167], [1.729, 2.126, 9.55], [2.622, 6.743, 6.401], [9.038, 0.39, 9.206], [1.663, 10.451, 9.911], [0.599, 7.955, 9.381], [0.154, 0.503, 7.595], [4.052, 9.601, 0.408], [2.158, 9.31, 7.322], [0.299, 3.115, 7.473], [5.582, 2.56, 9.472], [3.076, 5.188, 3.068], [8.985, 2.821, 2.671], [1.579, 5.507, 10.707], [10.432, 1.793, 0.45], [10.482, 4.071, 9.862], [10.323, 8.596, 3.798], [9.225, 3.303, 5.341], [10.067, 5.121, 1.379], [5.296, 2.342, 6.64], [3.451, 9.234, 3.254], [1.987, 7.234, 3.626], [5.931, 5.697, 9.294], [7.827, 8.822, 8.42], [6.23, 10.39, 9.964], [3.134, 1.225, 2.119], [7.515, 2.059, 0.658], [5.938, 7.886, 10.313], [3.434, 7.786, 9.461], [3.231, 3.792, 7.709], [1.24, 10.041, 1.528], [3.082, 7.186, 1.158], [8.364, 6.703, 3.235], [6.987, 4.073, 7.046], [8.431, 5.766, 5.423], [7.219, 0.853, 7.444], [4.913, 3.267, 2.24], [3.919, 0.331, 8.616], [5.145, 9.929, 5.111], [9.059, 6.375, 8.366], [6.543, 1.402, 4.17], [5.269, 6.049, 1.469], [7.74, 8.895, 5.671], [3.784, 4.748, 9.874], [6.977, 3.947, 4.181], [1.79, 3.281, 1.628], [7.919, 8.848, 1.199]], "Ta": [[3.637, 2.855, 6.041], [4.431, 6.405, 10.509], [5.927, 8.482, 5.937], [4.613, 9.502, 9.312], [6.272, 9.545, 1.037], [2.057, 0.231, 8.041], [3.19, 3.127, 2.904], [7.383, 7.111, 8.841]], "Y": [[9.533, 4.669, 7.118], [0.235, 1.807, 5.539]]}}, "run_times": ["melt and quench on the learned potential PET-MAD-S 1.6 (with VASP's single points, to correct its pressure), 6 runs (96 to 102 atoms): 4,795 to 7,497 s each on 4 vCPUs (AMD EPYC).", "r²SCAN+rVV10 relaxation in VASP, 6 runs (96 to 102 atoms): 425 to 815 s each on 16 vCPUs (AMD EPYC, Intel Xeon).", "r²SCAN response to a field in VASP, 4 runs (96 to 102 atoms): 1,389 to 3,570 s each on 16 vCPUs (AMD EPYC).", "r²SCAN+rVV10 force constants in VASP, 4 runs (96 to 102 atoms): 541 to 1,416 s each on 16 vCPUs (AMD EPYC, Intel Xeon).", "r²SCAN+rVV10 elastic constants in VASP, 6 runs (96 to 102 atoms): 849 to 1,415 s each on 16 vCPUs (AMD EPYC).", "HSE06 levels in VASP, 4 runs (96 to 102 atoms): 240 to 498 s each on 16 vCPUs (AMD EPYC).", "r²SCAN optical spectrum in VASP, 4 runs (96 to 102 atoms): 591 to 888 s each on 16 vCPUs (AMD EPYC)."]}